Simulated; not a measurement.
{"formula": "YFeSi", "space_group": "P-62m", "property": "relaxed structure and formation energy", "method": {"name": "r²SCAN", "program": "dft", "known_error": "On magnetic metals in our tests, it missed measured formation enthalpies by 0.08 eV per atom and volumes by 2% on average. Its competing phases and elements may have used any of our builds. Put on one zero, their energies agreed within 0.13 meV per atom in nine of ten, but about one magnetic run in fifty ended in another state."}, "notes": ["A learned potential took the relaxation's first steps, and DFT finished it. No distortion of lower symmetry was looked for, except any that an order of spins or orbitals brings, so the crystal may be unstable against one.", "The hull is built from a list of measured and predicted phases of these elements, in the same method. Most of those were relaxed by a learned potential and then loosely by DFT, which in a few left the potential's cell as it was.", "In our tests the cohesive energies of 22 transition metals missed by 0.4 eV per atom on average, and a compound carries its elements' errors in proportion.", "A label such as Si1 counts that element's sites, in the structure's order.", "The formation energy is relative to hcp Y (ferromagnetic in r²SCAN, unlike the real metal; the moments lower that metal by about 40 meV per Y atom), ferromagnetic bcc Fe and diamond Si.", "r²SCAN puts the magnetic metals Cr, Fe and Co too low in energy beside many of their compounds, so one that has been made can seem unstable, most of all where that element is among its competing phases. In our tests, the formation energies of CoSb, Co₂P, Zr₂Co, HfCo₂, FeGe, FeSi and Cr₃Si lay about 0.1 to 0.2 eV per atom above measured ones, but those of Pt's alloys with Cr or Fe (CrPt₃, FePt, FePt₃ and Fe₃Pt) lay about as far below.", "r²SCAN can give a metal moments that are too large, or that the real one lacks, and can choose the wrong order."], "caution": "Some of these results are doubtful; see the notes after them.", "values": {"formation_energy_eV_per_atom": -0.505, "energy_above_hull_meV_per_atom": 95, "cohesive_energy_eV_per_atom": 4.99, "band_gap_eV": 0.0, "states_at_fermi_level_per_eV_per_atom": 0.22, "unenhanced_sommerfeld_coefficient_mJ_per_K2_per_mol_of_atoms": 0.52, "density_g_per_cm3": 5.23, "volume_Å3_per_atom": 18.3, "magnetic_order": "antiferromagnetic", "kind_of_order_is_decided_in_this_method": true, "net_moment_μB_per_formula_unit": 0.0, "dimensions_of_bonding": 3, "is_polar": false, "nearest_neighbours_Å": {"Fe–Fe": 2.48, "Fe–Si": 2.51, "Y–Si": 2.85}, "neighbours": {"Y": "5 Si (1 at 2.85 and 4 at 2.90 Å), 6 Fe (4 at 3.22 and 2 at 3.25 Å) and 4 Y at 3.52 Å", "Fe": "2 Fe at 2.48 Å, 4 Si (2 at 2.51 and 2 at 2.77 Å) and 6 Y (4 at 3.22 and 2 at 3.25 Å)", "Si1": "6 Fe at 2.51 Å and 3 Y at 2.85 Å", "Si2": "3 Fe at 2.77 Å and 6 Y at 2.90 Å"}, "shortest_distances_of_other_pairs_Å": {"Si–Si": 3.92}, "lowest_mixture_of_other_formulas": [{"formula": "YSi", "space_group": "Cmcm", "share_of_atoms": 0.667, "formation_energy_eV_per_atom": -0.9, "structure_is_from": "the Materials Project"}, {"formula": "Fe", "share_of_atoms": 0.333}], "energy_above_that_mixture_meV_per_atom": 95}, "structure": {"cell": {"a": 6.789, "c": 4.126}, "sites": [["Y", "3f", 0.4194, 0, 0], ["Fe", "3g", 0.7891, 0, 0.5], ["Si", "1a", 0, 0, 0], ["Si", "2d", "1/3", "2/3", 0.5]], "relaxed_in": "r²SCAN", "before_relaxation": {"source": "a guess, made by putting other elements into a known structure and scaling its cell", "space_group": "P-62m", "cell": {"a": 6.722, "c": 4.034}, "sites": [["Y", "3f", 0.416, 0, 0], ["Fe", "3g", 0.7705, 0, 0.5], ["Si", "1a", 0, 0, 0], ["Si", "2d", "1/3", "2/3", 0.5]]}}, "notes_on_the_results": {"notes": ["The states at the Fermi level are averaged over about 0.1 eV. Its bands overlap so little that this average may be what gives it most of them, so they and the Sommerfeld coefficient are only rough.", "Another structure of this formula, one built by analogy with a form of TbFeSi, in space group P4/nmm, lies 40 meV per atom below the crystal. That structure has a formation energy of −0.545 eV per atom and 18.5 Å³ per atom, and is listed with 6 atoms in its primitive cell. On its own mesh of k-points, that structure's gap is zero in r²SCAN.", "In its magnetic order, a distortion strains the crystal by up to 0.2% and shifts atoms by up to 0.01 Å, which is averaged out in the structure that is given.", "Any gap is under 0.05 eV, as the valence and conduction bands touch or nearly do. They are at most 0.01 eV apart."]}, "run_times": {"relaxation_and_ground_state": ["The learned potential PET-OMat, first guess at the structure, which DFT may not use (9 atoms): 8 s on 4 vCPUs (AMD EPYC).", "r²SCAN single point, 5 runs (9 atoms): from 8 s (360 k-points, light settings) to 64 s (768 k-points, spin-polarised) on 4 vCPUs (Intel Xeon), summing to 2.2 min.", "r²SCAN single point, 9 runs (spin-polarised): from 8 s (18 atoms, 180 k-points, light settings) to 60 s (18 atoms, 288 k-points) on 16 vCPUs, summing to 4.2 min.", "r²SCAN relaxation, 4 runs (spin-polarised): from 20 s (9 atoms, 324 k-points, 6 steps) to 2.3 min (18 atoms, 128 k-points, 9 steps) on 16 vCPUs (Intel Xeon), summing to 4.6 min.", "r²SCAN single point, 2 runs (spin-polarised, light settings): 30 s (9 atoms, 360 k-points) and 63 s (18 atoms, 180 k-points) on 16 vCPUs (Intel Xeon).", "r²SCAN single point with band energies, 3 runs (18 atoms, 288 k-points, spin-polarised): from 35 s (bands at 45 k-points) to 75 s (bands at 37 k-points) on 16 vCPUs, summing to 2.5 min.", "Together these used 3.6 vCPU-hours."]}}